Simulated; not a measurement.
{"formula": "Ba2AcIrO6", "space_group": "C2/m", "property": "band gap", "method": {"name": "HSE06, without phonons or spin–orbit coupling", "program": "dft", "known_error": "In our one test on a magnet of a 4d or 5d metal HSE06's gap was about 2 eV wider than the measured one, and in 44 magnetic insulators of 3d metals it missed by 0.7 eV on average."}, "notes": ["Whether the gap is direct is judged in the zone of the magnetic cell, which is twice as large as the crystal's primitive cell and folds its bands.", "HSE06 with spin–orbit coupling isn't set up here for magnets.", "Spin–orbit coupling, which is left out, may change this gap.", "An atomic sphere holds only a third to three quarters of a 4d or 5d ion's spin.", "The remaining notes are on the crystal's structure and ground state.", "The ground state's two gaps alone don't show whether spin–orbit coupling has inverted the bands.", "The magnetic orders were compared without spin–orbit coupling, which is strong on Ir, and can change which is lowest.", "r²SCAN can choose the wrong magnetic order, or give one to a crystal that really has none."], "caution": "Some of these results are doubtful; see the notes after them.", "structure": {"cell": {"a": 10.481, "b": 6.118, "c": 6.236, "beta": 125.05}, "sites": [["Ba", "4i", 0.2438, 0, 0.7327], ["Ac", "2a", 0, 0, 0], ["Ir", "2d", 0, 0.5, 0.5], ["O", "4i", 0.2829, 0, 0.2147], ["O", "8j", 0.0394, 0.2694, 0.3163]], "relaxed_in": "r²SCAN", "starting_structure": "a guess, made by putting other elements into another crystal's structure, and relaxing or resizing it with learned potentials"}, "values": {"band_gap_eV": 1.38, "gap_type": "direct", "least_direct_gap_eV": 1.38, "band_gap_with_spin_orbit_eV": null, "sizes_of_the_largest_moments_within_atomic_spheres_μB": {"Ir": 0.92, "O": 0.17}}, "ground_state": {"method": "r²SCAN", "program": "dft", "energy_above_hull_meV_per_atom": 4, "band_gap_eV": 0.14, "band_gap_with_spin_orbit_eV": 0.36, "magnetic_order": "antiferromagnetic"}, "notes_on_the_results": {"notes": ["HSE06 can hold up moments and open a false gap in a compound of a 4d or 5d metal that is really a metal, as many ruthenates and molybdates are.", "The remaining notes are on the crystal's structure and ground state.", "By the formula's charges, its Ir has four 5d electrons, and in an octahedron spin–orbit coupling usually leaves such an ion with no moment (J = 0). So the real crystal may well have no moments on Ir, and no order of them. In our tests K₂OsBr₆ and Ba₂YIrO₆ kept their moments even with the coupling, though both are really non-magnetic (Warzanowski et al., doi:10.1103/PhysRevB.108.125120, 2023; and Hammerath et al., arXiv:1707.06027, 2017)."]}, "run_times": {"this_property": ["HSE06 single point with band energies, 2 runs (20 atoms, 24 k-points, spin-polarised): 43 s (bands at 4 k-points) and 74 s (bands at 5 k-points) on 32 vCPUs (Intel Xeon)."]}}